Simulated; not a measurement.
{"formula": "C10H14CuIS2", "space_group": "C2/m", "property": "electric field gradients and quadrupole couplings", "method": {"name": "r²SCAN+rVV10", "program": "dft", "known_error": "In our tests on 74 crystals, 83 quadrupole couplings of various elements lay typically 10% from the measured ones, and within 25% four times in five, though small ones can be far off."}, "notes": ["The gradients are for atoms at rest. Vzz is the tensor's principal value of largest size. A coupling is the size of eQVzz/h, for the isotope's tabulated quadrupole moment Q (Stone, IAEA, INDC(NDS)-0833, 2021). A site's number counts its element's sites in the structure's order.", "Spin–orbit coupling is left out, which can move the gradients at and beside I. In our tests it moved some heavy elements' by next to nothing, and Bi's in Bi₂Se₃ by over half.", "Our tests had no ²H. Where water or a CH₃, NH₃ or NH₄ group turns, a measured coupling is an average, and can be far smaller.", "The remaining notes are on the crystal's structure and ground state.", "r²SCAN binds monovalent Cu in halides too weakly against divalent Cu and the metal, by 0.3 to 0.5 eV for each Cu atom in our tests against measurement. So it makes the real CuCl, CuBr and CuI unstable, and halides with less Cu too stable.", "r²SCAN+rVV10 puts Cu's and Ag's filled d levels too high, so such a compound's gap is typically 0.6 to 1.1 eV too narrow, and can close."], "structure": {"cell": {"a": 8.584, "b": 21.054, "c": 7.306, "beta": 107.28}, "sites": [["Cu", "4g", 0, 0.0632, 0], ["C", "8j", 0.1523, 0.2532, 0.811], ["C", "8j", 0.1682, 0.3687, 0.3705], ["C", "8j", 0.1731, 0.1955, 0.9089], ["C", "8j", 0.2289, 0.3077, 0.9015], ["C", "8j", 0.2392, 0.0877, 0.724], ["H", "8j", 0.0742, 0.3963, 0.4075], ["H", "8j", 0.0767, 0.255, 0.663], ["H", "8j", 0.1085, 0.3307, 0.2734], ["H", "8j", 0.182, 0.4346, 0.1463], ["H", "8j", 0.1773, 0.0502, 0.6256], ["H", "8j", 0.213, 0.3528, 0.826], ["H", "8j", 0.2489, 0.3477, 0.501], ["S", "8j", 0.0717, 0.1271, 0.7863], ["I", "4i", 0.2539, 0, 0.2163]], "relaxed_in": "r²SCAN+rVV10", "starting_structure": "a measured one from the Crystallography Open Database"}, "values": {"sites": {"Cu": {"Vzz_1e21_V_per_m2": -1.23, "asymmetry": 0.65, "Vzz_axis": "at 38° to its shortest bond (to S)", "isotope": "63Cu", "quadrupole_coupling_size_MHz": 6.54, "highest_NQR_line_MHz": 3.49}, "C1": {"Vzz_1e21_V_per_m2": 2.89, "asymmetry": 0.14}, "C2": {"Vzz_1e21_V_per_m2": 0.94, "asymmetry": 0.13}, "C3": {"Vzz_1e21_V_per_m2": -2.53, "asymmetry": 0.35}, "C4": {"Vzz_1e21_V_per_m2": 3.08, "asymmetry": 0.1}, "C5": {"Vzz_1e21_V_per_m2": 3.04, "asymmetry": 0.19}, "H1": {"Vzz_1e21_V_per_m2": 2.8, "asymmetry": 0.03, "isotope": "2H", "quadrupole_coupling_size_MHz": 0.193, "highest_NQR_line_MHz": 0.146}, "H2": {"Vzz_1e21_V_per_m2": 2.9, "asymmetry": 0.06, "isotope": "2H", "quadrupole_coupling_size_MHz": 0.201, "highest_NQR_line_MHz": 0.153}, "H3": {"Vzz_1e21_V_per_m2": 2.81, "asymmetry": 0.03, "isotope": "2H", "quadrupole_coupling_size_MHz": 0.194, "highest_NQR_line_MHz": 0.147}, "H4": {"Vzz_1e21_V_per_m2": 2.69, "asymmetry": 0.02, "isotope": "2H", "quadrupole_coupling_size_MHz": 0.186, "highest_NQR_line_MHz": 0.14}, "H5": {"Vzz_1e21_V_per_m2": 2.75, "asymmetry": 0.03, "isotope": "2H", "quadrupole_coupling_size_MHz": 0.19, "highest_NQR_line_MHz": 0.144}, "H6": {"Vzz_1e21_V_per_m2": 2.77, "asymmetry": 0.06, "isotope": "2H", "quadrupole_coupling_size_MHz": 0.192, "highest_NQR_line_MHz": 0.147}, "H7": {"Vzz_1e21_V_per_m2": 2.78, "asymmetry": 0.03, "isotope": "2H", "quadrupole_coupling_size_MHz": 0.192, "highest_NQR_line_MHz": 0.145}, "S": {"Vzz_1e21_V_per_m2": -23.0, "asymmetry": 0.63, "isotope": "33S", "quadrupole_coupling_size_MHz": 38.5, "highest_NQR_line_MHz": 20.5}, "I": {"Vzz_1e21_V_per_m2": 32.0, "asymmetry": 0.4, "isotope": "127I", "quadrupole_coupling_size_MHz": 532, "highest_NQR_line_MHz": 155}}}, "ground_state": {"method": "r²SCAN+rVV10", "program": "dft", "energy_above_hull_meV_per_atom": 94, "magnetic_order": "none"}, "notes_on_the_results": {"notes": ["By Löwdin's projections, Cu's d orbitals hold 9.84 electrons, and dxy + dx²−y² − (dxz + dyz)/2 − dz² is +0.02, with z along the axis of Vzz. These counts move charge from anions to cations, so they compare only between sites with like neighbours, and to about 0.03 electron. A positive imbalance makes Vzz more positive, but uneven p orbitals, which aren't counted, often outweigh it.", "The remaining notes are on the crystal's structure and ground state.", "Its volume ends 8% smaller than in the measured structure from which it began. The calculation leaves out thermal and zero-point expansion."]}, "run_times": {"this_property": ["r²SCAN+rVV10 single point with electric field gradients (56 atoms, 75 k-points): 35 s on 16 vCPUs (Intel Xeon).", "r²SCAN+rVV10 single point (56 atoms, 75 k-points): 29 s on 16 vCPUs (AMD EPYC).", "Together these used 17 vCPU-minutes."]}}